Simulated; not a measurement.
{"formula": "Ba2CoTaO6", "space_group": "Immm", "property": "band gap", "method": {"name": "HSE06, without phonons or spin–orbit coupling, but for the values that name the coupling", "program": "dft", "known_error": "In our tests on 44 magnetic insulators of 3d metals, HSE06 missed the measured gap, mostly an edge of absorption, by 0.7 eV on average, and was usually too wide."}, "notes": ["Whether the gap is direct is judged in the zone of the magnetic cell, which is twice as large as the crystal's primitive cell and folds its bands.", "That is with the moments along c, and is only an estimate, since a magnet's band edges may be other states in the two methods.", "The remaining notes are on the crystal's structure and ground state.", "r²SCAN+U can choose the wrong magnetic order, or give one to a crystal that really has none.", "With a U, an order of the d orbitals can distort a crystal far more than it really does."], "caution": "The crystal's structure or ground state is in some doubt; see the notes after the results.", "structure": {"cell": {"a": 5.661, "b": 5.711, "c": 8.184}, "sites": [["Ba", "4i", 0, 0, 0.2491], ["Co", "2b", 0, 0.5, 0.5], ["Ta", "2d", 0.5, 0, 0.5], ["O", "4j", 0.5, 0, 0.257], ["O", "8n", 0.25, 0.2524, 0]], "relaxed_in": "r²SCAN+U (U = 2.3 eV on Co)", "starting_structure": "a calculated one from the Open Quantum Materials Database"}, "values": {"band_gap_eV": 2.43, "gap_type": "indirect, but nearly direct", "least_direct_gap_eV": 2.45, "band_gap_with_spin_orbit_eV": 2.4, "sizes_of_the_largest_moments_within_atomic_spheres_μB": {"Co": 3.14, "O": 0.11}}, "ground_state": {"method": "r²SCAN+U", "program": "dft", "energy_above_hull_meV_per_atom": 32, "band_gap_eV": 1.31, "band_gap_with_spin_orbit_eV": 1.27, "magnetic_order": "antiferromagnetic", "kind_of_order_is_decided_in_this_method": false}, "notes_on_the_results": {"notes": ["The gap with spin–orbit coupling is HSE06's, less the 0.03 eV that the coupling takes from the gap in r²SCAN+U on this structure.", "The remaining notes are on the crystal's structure and ground state.", "The crystal's structure is within 0.1 Å of space group I4/mmm.", "The crystal's relaxation began in space group I4/mmm with 10 atoms in the primitive cell, and didn't keep that symmetry.", "The crystal lies 32 meV per atom above another structure of this formula, one built by analogy with a form of Ba₂CrTaO₆, in space group P6_3/mmc."]}, "run_times": {"this_property": ["HSE06 single point with band energies (20 atoms, 30 k-points, bands at 7 k-points, spin-polarised): 87 s on 16 vCPUs (AMD EPYC)."]}}